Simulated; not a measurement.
{"formula": "Li2B6O9F2", "space_group": "Cc", "property": "refractive index and optical absorption", "method": {"name": "r²SCAN by independent particles, moved to HSE06's gap, without excitons, local fields, phonons or spin–orbit coupling", "program": "dft", "known_error": "In our tests on 54 crystals with direct gaps over 1.2 eV, it missed the refractive index measured below the gap by 3% on average, while Abbe numbers were about a quarter too high, and absorption near the edge was often only half the measured."}, "notes": ["The onsets share the error of HSE06's gap. In our tests on 19 crystals other than halides to which it gave over 6 eV, HSE06 missed the measured gap, mostly an edge of absorption, by 0.65 eV on average, and was usually too narrow.", "The remaining notes are on the crystal's structure and ground state.", "The gap in r²SCAN is typically 20 to 30% too narrow, by our tests."], "values": {"refractive_index_at_long_wavelengths": 1.5, "electronic_permittivity": 2.25, "refractive_index_at_589_nm": 1.51, "refractive_index_at_589_nm_by_polarisation": {"at 20° from a": 1.48, "along b": 1.51, "at 22° from c": 1.54}, "birefringence_at_long_wavelengths": 0.062, "birefringence_at_589_nm": 0.064, "abbe_number": 88, "onset_of_direct_absorption_at_1_per_μm_eV": 8.68, "onset_above_band_gap_eV": 0.57, "onset_of_direct_absorption_at_10_per_μm_eV": 8.86, "direct_absorption_at_589_nm_per_μm": 0, "efficiency_of_an_ideal_solar_cell_0.5_μm_thick_by_direct_absorption_percent": 0.0}, "structure": {"cell": {"a": 4.817, "b": 16.19, "c": 10.027, "beta": 91.91}, "sites": [["Li", "4a", 0, 0.036, 0], ["Li", "4a", 0.0807, 0.2545, 0.17], ["B", "4a", -0.007, 0.0951, 0.707], ["B", "4a", 0.039, 0.3683, 0.6027], ["B", "4a", 0.2295, 0.2573, 0.4608], ["B", "4a", 0.245, 0.4663, 0.765], ["B", "4a", 0.3429, 0.1634, 0.8754], ["B", "4a", 0.4835, 0.148, 0.3419], ["O", "4a", 0.0235, 0.269, 0.3651], ["O", "4a", 0.1549, 0.4178, 0.868], ["O", "4a", 0.1813, 0.153, 0.7664], ["O", "4a", 0.192, 0.4442, 0.6355], ["O", "4a", 0.2514, 0.3057, 0.5701], ["O", "4a", 0.342, 0.1174, 0.9892], ["O", "4a", 0.3822, 0.1636, 0.2157], ["O", "4a", 0.3951, 0.4656, 0.3027], ["O", "4a", 0.4248, 0.1974, 0.4483], ["F", "4a", 0.1241, 0.054, 0.6004], ["F", "4a", 0.2654, 0.3597, 0.1516]], "relaxed_in": "r²SCAN", "starting_structure": "a calculated one from the Materials Project"}, "ground_state": {"method": "r²SCAN", "program": "dft", "energy_above_hull_meV_per_atom": 0, "magnetic_order": "none"}, "notes_on_the_results": {"notes": ["Every transition is moved up by 1.19 eV, which makes the least direct gap 8.20 eV, as in HSE06. The band gap in HSE06 is 8.11 eV, and without phonons nothing is absorbed between the two.", "The transition across r²SCAN's least direct gap, at Γ, is weak: its Kane energy 2|p|²/m is 0.10 eV, as a mean over polarisations. The first transition at that point whose mean Kane energy is 1 eV or more lies 0.71 eV higher.", "Direct absorption that is under 1 per μm, but can still matter in a thick piece, begins at the least direct gap of 8.20 eV.", "Some polarisation reaches 1 per μm at 8.59 eV, and at 8.88 eV all of them do, a spread of 0.29 eV. The first polarisation lies at 15° from c and the last at 3° from a, 71° apart.", "Up to 15 eV, the mean ε₂, smoothed, has peaks of 1.7 at 9.8 eV and 1.8 at 11.0 eV."]}, "run_times": {"this_property": ["HSE06 single point with band energies (38 atoms, 20 k-points, bands at 5 k-points): 70 s on 16 vCPUs (AMD EPYC).", "r²SCAN single point with independent-particle optics, 2 runs (38 atoms, 48 k-points): 21 s (1 k-point for the optics, 73 empty bands) and 16 min (106 empty bands) on 16 vCPUs (AMD EPYC).", "Together these used 4.6 vCPU-hours."]}}